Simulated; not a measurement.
{"series": "Core levels after a step on several surfaces: V(NMe₂)₄ binds at X–H and loses NMe₂ as HNMe₂", "what_changes": "the surface", "about": "These values are gathered from the members' own records, and the series may have further members that aren't given here. A pair of members is compared in the methods that have both. The methods disagree on it if two put it in opposite orders, each by more than any stated margin, and it's otherwise too close to tell if one is within that margin. Signs are counted likewise. A percentage is null where the mean size is within the margin. Agreement between methods doesn't show that they're right.", "quantities": [{"quantity": "V 2p3/2 binding energy from the clean face's vacuum level, in eV", "methods_and_checks": ["Plane-wave PAW DFT in VASP 6.6.1, as the difference of total energies with and without a core hole, corrected on a surface for the hole's periodic images. Each functional takes the same structure, which r²SCAN+rVV10 in our DFT code relaxed, mostly from a learned potential's proposal. Each element's binding energies are tied to one measured line, so the functionals' agreement on their size shows little, and it's their changes between members that test them. The runs have a frozen core, and on our test molecules r²SCAN's 2p shifts of Al, Si, P and S were on average 6 to 7% larger than all-electron PySCF's, by up to 0.6 eV, and some metals' were off by as large a share or more. A small shift whose initial- and final-state parts nearly cancel can be off by a larger one. A member with unlike atoms of an element gives the sort that its note names. Unless the quantity names an element, that atom can be of another element from one member to the next, as the one that binds comes first. Outside metals each face has its own zero, its vacuum level, so a change of binding energy between faces includes that of their potentials, and spectra wouldn't show it as it stands. Members can differ in their site and coverage, and their own records have the known errors."], "members": [{"member": "Si(100)-(2×1), with one H on each dimer atom", "note": "2p3/2 of V in C6H18N3V, bonded to 3 N, and to Si of the surface; its own record has a doubt; its sort is unchecked against measurements", "r²SCAN": 518.43, "HSE06": 517.96, "PBEsol": 518.27}, {"member": "α-cristobalite SiO₂(101) with 4.9 single silanols per nm²", "note": "2p3/2 of V in C6H18N3V, bonded to 3 N, and to O of the surface; its own record has a doubt; its sort is unchecked against measurements", "r²SCAN": 520.11, "HSE06": 519.78, "PBEsol": 519.87}], "agreement": {"margin": 0.1, "all methods": {"on_each_member's_sign": {"agree": 2, "disagree": 0}, "on_each_pair's_order": {"agree": 1, "disagree": 0}}, "HSE06 against r²SCAN": {"on_each_member's_sign": {"agree": 2, "disagree": 0}, "on_each_pair's_order": {"agree": 1, "disagree": 0}, "mean_difference": -0.4, "mean_absolute_difference_as_percent_of_the_mean_size": 0.1, "mean_absolute_difference_in_changes_between_members_as_percent_of_their_mean_size": 8.3}, "PBEsol against r²SCAN": {"on_each_member's_sign": {"agree": 2, "disagree": 0}, "on_each_pair's_order": {"agree": 1, "disagree": 0}, "mean_difference": -0.2, "mean_absolute_difference_as_percent_of_the_mean_size": 0.0, "mean_absolute_difference_in_changes_between_members_as_percent_of_their_mean_size": 4.8}}}, {"quantity": "N 1s binding energy from the clean face's vacuum level, in eV", "methods_and_checks": ["Plane-wave PAW DFT in VASP 6.6.1, as the difference of total energies with and without a core hole, corrected on a surface for the hole's periodic images. Each functional takes the same structure, which r²SCAN+rVV10 in our DFT code relaxed, mostly from a learned potential's proposal. Each element's binding energies are tied to one measured line, so the functionals' agreement on their size shows little, and it's their changes between members that test them. The runs have a frozen core, and on our test molecules r²SCAN's 2p shifts of Al, Si, P and S were on average 6 to 7% larger than all-electron PySCF's, by up to 0.6 eV, and some metals' were off by as large a share or more. A small shift whose initial- and final-state parts nearly cancel can be off by a larger one. A member with unlike atoms of an element gives the sort that its note names. Unless the quantity names an element, that atom can be of another element from one member to the next, as the one that binds comes first. Outside metals each face has its own zero, its vacuum level, so a change of binding energy between faces includes that of their potentials, and spectra wouldn't show it as it stands. Members can differ in their site and coverage, and their own records have the known errors."], "members": [{"member": "Si(100)-(2×1), with one H on each dimer atom", "note": "1s of N in C6H18N3V, bonded to 2 C and V; its sort is unchecked against measurements", "r²SCAN": 402.65, "HSE06": 402.63, "PBEsol": 402.83}, {"member": "α-cristobalite SiO₂(101) with 4.9 single silanols per nm²", "note": "1s of N in C6H18N3V, bonded to 2 C and V; its sort is unchecked against measurements", "r²SCAN": 403.53, "HSE06": 403.58, "PBEsol": 403.69}], "agreement": {"margin": 0.1, "all methods": {"on_each_member's_sign": {"agree": 2, "disagree": 0}, "on_each_pair's_order": {"agree": 1, "disagree": 0}}, "HSE06 against r²SCAN": {"on_each_member's_sign": {"agree": 2, "disagree": 0}, "on_each_pair's_order": {"agree": 1, "disagree": 0}, "mean_difference": 0.015, "mean_absolute_difference_as_percent_of_the_mean_size": 0.0, "mean_absolute_difference_in_changes_between_members_as_percent_of_their_mean_size": 8.0}, "PBEsol against r²SCAN": {"on_each_member's_sign": {"agree": 2, "disagree": 0}, "on_each_pair's_order": {"agree": 1, "disagree": 0}, "mean_difference": 0.17, "mean_absolute_difference_as_percent_of_the_mean_size": 0.0, "mean_absolute_difference_in_changes_between_members_as_percent_of_their_mean_size": 2.3}}}, {"quantity": "C 1s binding energy from the clean face's vacuum level, in eV", "methods_and_checks": ["Plane-wave PAW DFT in VASP 6.6.1, as the difference of total energies with and without a core hole, corrected on a surface for the hole's periodic images. Each functional takes the same structure, which r²SCAN+rVV10 in our DFT code relaxed, mostly from a learned potential's proposal. Each element's binding energies are tied to one measured line, so the functionals' agreement on their size shows little, and it's their changes between members that test them. The runs have a frozen core, and on our test molecules r²SCAN's 2p shifts of Al, Si, P and S were on average 6 to 7% larger than all-electron PySCF's, by up to 0.6 eV, and some metals' were off by as large a share or more. A small shift whose initial- and final-state parts nearly cancel can be off by a larger one. A member with unlike atoms of an element gives the sort that its note names. Unless the quantity names an element, that atom can be of another element from one member to the next, as the one that binds comes first. Outside metals each face has its own zero, its vacuum level, so a change of binding energy between faces includes that of their potentials, and spectra wouldn't show it as it stands. Members can differ in their site and coverage, and their own records have the known errors."], "members": [{"member": "Si(100)-(2×1), with one H on each dimer atom", "note": "1s of C in C6H18N3V, bonded to 3 H and N; its sort is unchecked against measurements", "r²SCAN": 290.61, "HSE06": 290.6, "PBEsol": 290.57}, {"member": "α-cristobalite SiO₂(101) with 4.9 single silanols per nm²", "note": "1s of C in C6H18N3V, bonded to 3 H and N; its sort is unchecked against measurements", "r²SCAN": 290.96, "HSE06": 290.99, "PBEsol": 290.9}], "agreement": {"margin": 0.1, "all methods": {"on_each_member's_sign": {"agree": 2, "disagree": 0}, "on_each_pair's_order": {"agree": 1, "disagree": 0}}, "HSE06 against r²SCAN": {"on_each_member's_sign": {"agree": 2, "disagree": 0}, "on_each_pair's_order": {"agree": 1, "disagree": 0}, "mean_difference": 0.01, "mean_absolute_difference_as_percent_of_the_mean_size": 0.0, "mean_absolute_difference_in_changes_between_members_as_percent_of_their_mean_size": 11.4}, "PBEsol against r²SCAN": {"on_each_member's_sign": {"agree": 2, "disagree": 0}, "on_each_pair's_order": {"agree": 1, "disagree": 0}, "mean_difference": -0.05, "mean_absolute_difference_as_percent_of_the_mean_size": 0.0, "mean_absolute_difference_in_changes_between_members_as_percent_of_their_mean_size": 5.7}}}, {"quantity": "shift from the substrate's own line, of a surface atom that the species has changed, in eV", "methods_and_checks": ["Plane-wave PAW DFT in VASP 6.6.1, as the difference of total energies with and without a core hole, corrected on a surface for the hole's periodic images. Each functional takes the same structure, which r²SCAN+rVV10 in our DFT code relaxed, mostly from a learned potential's proposal. Each element's binding energies are tied to one measured line, so the functionals' agreement on their size shows little, and it's their changes between members that test them. The runs have a frozen core, and on our test molecules r²SCAN's 2p shifts of Al, Si, P and S were on average 6 to 7% larger than all-electron PySCF's, by up to 0.6 eV, and some metals' were off by as large a share or more. A small shift whose initial- and final-state parts nearly cancel can be off by a larger one. A member with unlike atoms of an element gives the sort that its note names. Unless the quantity names an element, that atom can be of another element from one member to the next, as the one that binds comes first. Outside metals each face has its own zero, its vacuum level, so a change of binding energy between faces includes that of their potentials, and spectra wouldn't show it as it stands. Members can differ in their site and coverage, and their own records have the known errors."], "members": [{"member": "Si(100)-(2×1), with one H on each dimer atom", "note": "2p3/2 of surface Si bonded to 3 Si, and to V of the species; its sort is unchecked against measurements", "r²SCAN": -0.38, "HSE06": -0.35, "PBEsol": -0.33}, {"member": "α-cristobalite SiO₂(101) with 4.9 single silanols per nm²", "note": "1s of surface O bonded to Si, and to V of the species; its sort is unchecked against measurements", "r²SCAN": -1.59, "HSE06": -1.58, "PBEsol": -1.52}], "agreement": {"margin": 0.1, "all methods": {"on_each_member's_sign": {"agree": 2, "disagree": 0}, "on_each_pair's_order": {"agree": 1, "disagree": 0}}, "HSE06 against r²SCAN": {"on_each_member's_sign": {"agree": 2, "disagree": 0}, "on_each_pair's_order": {"agree": 1, "disagree": 0}, "mean_difference": 0.02, "mean_absolute_difference_as_percent_of_the_mean_size": 2.0, "mean_absolute_difference_in_changes_between_members_as_percent_of_their_mean_size": 1.7}, "PBEsol against r²SCAN": {"on_each_member's_sign": {"agree": 2, "disagree": 0}, "on_each_pair's_order": {"agree": 1, "disagree": 0}, "mean_difference": 0.06, "mean_absolute_difference_as_percent_of_the_mean_size": 6.1, "mean_absolute_difference_in_changes_between_members_as_percent_of_their_mean_size": 1.7}}}]}